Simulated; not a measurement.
{"formula": "C7H8N2OS", "space_group": "P2_1/c", "property": "orbital make-up of the electronic states", "method": {"name": "r²SCAN+rVV10, with Löwdin's projections of the states", "program": "our DFT code", "known_error": "In our tests on 61 crystals, our DFT code and VASP agreed within 0.05 eV on a centre and 1 point on a share nine times in ten, but another choice of orbitals often changes a share by 10 to 60% of itself, and typically moves a centre by 0.1 eV, or by 0.3 for an early metal's d and 0.7 for a metal's p."}, "notes": ["Our DFT code projects the states on free atoms' orbitals, made orthogonal by Löwdin's method, and our own script averages over energy, so counts and shares are approximate.", "A shell's centre is the mean energy of the middle 80% of its filled states, over all its element's atoms, and its marks are the means around their 10% and 90% points. Its count includes its share of the bonds, so a formally empty shell has one too.", "Energies are from the valence-band top, and states are counted down to −12 eV. A shell may have gaps between its marks, so its centre is a mean and needn't be a level. Weight in a distant band can pull a mark far out, and the centre too.", "The shares of the highest filled and the lowest empty state are means over any states that are degenerate with them. Those within 0.3 eV can differ, since a flatter band nearby can outweigh that state.", "The rest of the states lies in shells that aren't named, such as most elements' outer s, or in no orbital, as between the atoms.", "The remaining notes are on the crystal's structure and ground state.", "In a crystal of molecules, the gap in r²SCAN+rVV10 was typically 35 to 45% narrower than by G₀W₀ in our tests."], "caution": "Some of these results are doubtful; see the notes after them.", "structure": {"cell": {"a": 5.592, "b": 8.71, "c": 15.332, "beta": 97.2}, "sites": [["C", "4e", 0.0215, 0.0073, 0.3466], ["C", "4e", 0.042, 0.5278, 0.2516], ["C", "4e", 0.1343, 0.1079, 0.2011], ["C", "4e", 0.1648, 0.6214, 0.1867], ["C", "4e", 0.2743, 0.1425, 0.0605], ["C", "4e", 0.4318, 0.1913, 0.9385], ["C", "4e", 0.4115, 0.7259, 0.0051], ["H", "4e", -0.0148, 0.007, 0.0824], ["H", "4e", 0.0373, 0.0991, 0.6265], ["H", "4e", 0.1169, 0.7419, 0.1815], ["H", "4e", 0.1489, 0.0613, 0.7868], ["H", "4e", 0.1963, 0.0507, 0.3742], ["H", "4e", 0.2597, 0.6583, 0.0197], ["H", "4e", 0.3528, 0.5951, 0.1844], ["H", "4e", 0.436, 0.1833, 0.8684], ["O", "4e", 0.2863, 0.1976, 0.2369], ["N", "4e", 0.1202, 0.0781, 0.113], ["N", "4e", 0.2528, 0.1171, 0.9754], ["S", "4e", 0.4865, 0.7395, 0.8998]], "relaxed_in": "r²SCAN+rVV10", "starting_structure": "a measured one from the Crystallography Open Database"}, "values": {"filled_shells": {"C 2p": {"electrons_per_atom": 2.7, "centre_eV": -4.9, "lower_mark_eV": -9.1, "upper_mark_eV": -1.3}, "H 1s": {"electrons_per_atom": 0.7, "centre_eV": -6.41, "lower_mark_eV": -10.1, "upper_mark_eV": -3.3}, "O 2p": {"electrons_per_atom": 4.6, "centre_eV": -3.34, "lower_mark_eV": -6.8, "upper_mark_eV": -1.1}, "N 2p": {"electrons_per_atom": 3.6, "centre_eV": -4.92, "lower_mark_eV": -9.8, "upper_mark_eV": -1.2}, "S 3p": {"electrons_per_atom": 3.7, "centre_eV": -3.47, "lower_mark_eV": -7.7, "upper_mark_eV": -1.3}}, "shares_within_0.3_eV_of_the_valence_band_top_percent": {"C 2p": 61, "N 2p": 23, "S 3p": 9, "O 2p": 6, "the rest": 1}, "shares_within_0.3_eV_of_the_conduction_band_bottom_percent": {"C 2p": 60, "S 3p": 14, "O 2p": 10, "N 2p": 10, "H 1s": 1, "the rest": 6}, "shares_of_the_highest_filled_state_percent": {"C 2p": 67, "N 2p": 20, "S 3p": 7, "O 2p": 4, "the rest": 1}, "shares_of_the_lowest_empty_state_percent": {"C 2p": 59, "S 3p": 14, "O 2p": 11, "N 2p": 10, "H 1s": 1, "the rest": 5}}, "ground_state": {"method": "r²SCAN+rVV10", "program": "our DFT code", "energy_above_hull_meV_per_atom": 228, "magnetic_order": "none"}, "notes_on_the_results": {"notes": ["What a shell has below the lowest energy that is counted, as in the 2s bands of N, O and F, is left out, so its count can be short. That limit may run through a band here, so the marks and centres of H 1s may depend on it.", "The remaining notes are on the crystal's structure and ground state.", "Its volume ends 8% smaller than in the measured structure from which it began. The calculation leaves out thermal and zero-point expansion."]}, "run_times": {"this_property": ["Our DFT code, r²SCAN+rVV10 single point with density of states (76 atoms, 45 k-points, 280-point k-mesh for the density of states): 3.3 min on 16 vCPUs (Intel Xeon)."]}}